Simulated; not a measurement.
{"formula": "ScPt2In", "space_group": "P6_3/mmc", "property": "relaxed structure and formation energy", "method": {"name": "r²SCAN", "program": "our DFT code", "known_error": "On alloys and other crystals with few anions or none in our tests, it missed measured formation enthalpies by 0.05 eV per atom and volumes by 1.5% on average. Its competing phases and elements may have used any of our builds. Put on one zero, their energies agreed within 0.13 meV per atom in nine of ten, but about one magnetic run in fifty ended in another state."}, "notes": ["A learned potential took the relaxation's first steps, and DFT finished it. No distortion of lower symmetry was looked for, except any that an order of spins or orbitals brings, so the crystal may be unstable against one.", "The values with spin–orbit coupling rest on a further run, with no atom moved. All the others leave it out. In our tests on six compounds, our DFT code and VASP differed by 0.01 eV per atom on average in the coupling's effect on the formation energy.", "The hull is built from a list of measured and predicted phases of these elements, in the same method. Most of those were relaxed by a learned potential and then loosely by DFT, which in a few left the potential's cell as it was.", "In our tests the cohesive energies of 22 transition metals missed by 0.4 eV per atom on average, and a compound carries its elements' errors in proportion.", "The states at the Fermi level are averaged over about 0.1 eV.", "The formation energy is relative to hcp Sc (ferromagnetic in r²SCAN, unlike the real metal; the moments lower that metal by about 40 meV per Sc atom), fcc Pt and tetragonal In."], "caution": "Some of these results are doubtful; see the notes after them.", "structure": {"cell": {"a": 4.539, "c": 8.344}, "sites": [["Sc", "2a", 0, 0, 0], ["Pt", "4f", "1/3", "2/3", 0.5895], ["In", "2c", "1/3", "2/3", 0.25]], "relaxed_in": "r²SCAN", "before_relaxation": {"source": "a calculated one from the Open Quantum Materials Database", "space_group": "P6_3/mmc", "cell": {"a": 4.566, "c": 8.402}, "sites": [["Sc", "2a", 0, 0, 0], ["Pt", "4f", "1/3", "2/3", 0.5894], ["In", "2c", "1/3", "2/3", 0.25]]}}, "values": {"formation_energy_eV_per_atom": -0.945, "energy_above_hull_meV_per_atom": 77, "cohesive_energy_eV_per_atom": 5.39, "band_gap_eV": 0.0, "states_at_fermi_level_per_eV_per_atom": 0.49, "unenhanced_sommerfeld_coefficient_mJ_per_K2_per_mol_of_atoms": 1.15, "density_g_per_cm3": 12.27, "volume_Å3_per_atom": 18.61, "magnetic_order": "none", "formation_energy_with_spin_orbit_eV_per_atom": -0.915, "band_gap_with_spin_orbit_eV": 0.0, "states_at_fermi_level_with_spin_orbit_per_eV_per_atom": 0.49, "dimensions_of_bonding": 3, "is_polar": false, "nearest_neighbours_Å": {"Pt–Pt": 2.68, "Sc–Pt": 2.72, "Pt–In": 2.83}, "neighbours": {"Sc": "6 Pt at 2.72 Å and 6 In at 3.35 Å", "Pt": "4 Pt (1 at 2.68 and 3 at 3.02 Å), 3 Sc at 2.72 Å and 4 In (1 at 2.83 and 3 at 2.94 Å)", "In": "8 Pt (2 at 2.83 and 6 at 2.94 Å) and 6 Sc at 3.35 Å"}, "lowest_mixture_of_other_formulas": [{"formula": "Sc2Pt3In", "space_group": "P-3m1", "share_of_atoms": 0.5, "formation_energy_eV_per_atom": -1.127, "structure_is_from": "our own calculations"}, {"formula": "PtIn2", "space_group": "Fm-3m", "share_of_atoms": 0.25, "formation_energy_eV_per_atom": -0.608, "structure_is_from": "the Materials Project"}, {"formula": "ScPt2", "space_group": "I4_1/amd", "share_of_atoms": 0.25, "formation_energy_eV_per_atom": -1.218, "structure_is_from": "Alexandria"}], "energy_above_that_mixture_meV_per_atom": 75}, "notes_on_the_results": {"notes": ["The crystal lies 77 meV per atom above another structure of this formula, one from our own calculations in space group Pmma. That structure has a formation energy of −1.022 eV per atom and 17.3 Å³ per atom, and is listed with 16 atoms in its primitive cell. On its own mesh of k-points, that structure's gap is zero in r²SCAN.", "Another structure of this formula, one from the Materials Project in space group Fm-3m, lies 65 meV per atom below the crystal.", "No lower state came from starting with parallel or opposed spins."]}, "run_times": {"relaxation_and_ground_state": ["The learned potential PET-MAD, first guess at the structure, which DFT may not use (8 atoms): 14 s on 4 vCPUs (AMD EPYC).", "Our DFT code, r²SCAN single point, 9 runs: from 8 s (8 atoms, 75 k-points, spin-polarised) to 45 s (16 atoms, 192 k-points, spin-polarised, light settings) on 4 vCPUs (Intel Xeon), summing to 2.4 min.", "Our DFT code, r²SCAN single point, 2 runs (16 atoms, 160 k-points, spin-polarised, light settings): 9 to 11 s each on 16 vCPUs (AMD EPYC).", "Our DFT code, r²SCAN relaxation (8 atoms, 320 k-points, 5 steps): 18 s on 4 vCPUs (Intel Xeon).", "Our DFT code, r²SCAN relaxation (8 atoms, 726 k-points, 4 steps): 6 s on 16 vCPUs (AMD EPYC).", "Our DFT code, r²SCAN single point with band energies (8 atoms, 405 k-points, bands at 147 k-points): 21 s on 4 vCPUs (Intel Xeon).", "Our DFT code, r²SCAN single point with density of states (8 atoms, 196 k-points, 1,568-point k-mesh for the density of states): 19 s on 4 vCPUs (Intel Xeon).", "Our DFT code, r²SCAN+SOC single point with density of states (8 atoms, 196 k-points, 1,568-point k-mesh for the density of states): 34 s on 16 vCPUs (Intel Xeon).", "Together these used 31 vCPU-minutes."]}}